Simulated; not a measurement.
{"formula": "MnRhPd2", "space_group": "P4/mmm", "property": "magnetocrystalline anisotropy and orbital moments", "method": {"name": "r²SCAN with spin–orbit coupling, in the projected form, by second variation, summed by tetrahedra", "program": "dft", "known_error": "On 20 ferromagnetic metals in our tests, given their measured structures and orders, it had the measured easy direction for 16 and the anisotropy constant within a factor of two for 10, but another order can reverse its sign. r²SCAN has no unique form for spins that can tilt. On 60 random magnets with small cells, in the DFT code but with smearing, older PAW data and coarser k-meshes, the spin–orbit part in its multicollinear form, which we trust less, differed from the projected form's by a median of 21%, and had the other sign for 6. In the projected form, second variation came within 10% of self-consistent runs for 56 of the 58 of those that had both."}, "notes": ["The anisotropy is for 0 K, and includes the dipolar energy. We haven't tested the orbital moments against measurements.", "The remaining notes are on the crystal's structure and ground state.", "r²SCAN can give a metal moments that are too large, or that the real one lacks, and can choose the wrong order."], "structure": {"cell": {"a": 3.855, "c": 3.893}, "sites": [["Mn", "1a", 0, 0, 0], ["Rh", "1c", 0.5, 0.5, 0], ["Pd", "2e", 0, 0.5, 0.5]], "relaxed_in": "r²SCAN", "starting_structure": "a calculated one from the Alexandria database"}, "values": {"anisotropy_constant_MJ_per_m3": -0.32, "anisotropy_energy_meV_per_magnetic_atom": -0.12, "easy_plane_at_right_angles_to": "c", "direction_is_clear_of_the_k_point_error": true, "orbital_moments_μB": {"spins along c": {"Mn": 0.019, "Rh": 0.003}, "spins along a": {"Mn": 0.016, "Rh": 0.015}}}, "ground_state": {"method": "r²SCAN", "program": "dft", "energy_above_hull_meV_per_atom": 100, "magnetic_order": "antiferromagnetic"}, "notes_on_the_results": {"notes": ["In the calculated order, spins are parallel out to 3.86 Å, and opposed in all of the Mn–Mn pairs at 3.89 Å and in none at 5.45 Å. The real crystal's pattern can be another.", "Spin–orbit coupling is added to the collinear state by second variation. In r²SCAN the spin moments within atomic spheres are Mn ±4.06, Rh ±0.34 μB. The magnetic atoms are taken to be those of Mn.", "The spins lie in the plane at right angles to c. Along c they cost 0.115 meV per magnetic atom more, so K = −0.319 MJ/m³, to within about 0.134 from the k-points and how they are summed.", "In meV per magnetic atom, the energy along a less that along c is made of −0.070 from spin–orbit coupling in second variation with smearing, +0.097 from removing the smearing and −0.142 from the dipolar fields between the atoms (without a sample's shape). Half the change in each element's spin–orbit energy is Mn +0.031, Rh +0.005, Pd −0.118. That splits what two elements cause together equally between them, and would add up to the first part if second order were exact. The shares leave out what removing the smearing adds, so they are at best a rough guide to which element causes the anisotropy.", "Orbital moments are means over a site's atoms, projected on orthogonalised (Löwdin) atomic orbitals, in second variation, and positive where parallel to the atom's spin.", "The dipolar part is summed over the spin density of the run without spin–orbit coupling. It leaves out each atom's field on itself, taking an atom to be all the points that lie nearest to it.", "In its projected form, r²SCAN sees the spin density only along the direction that is being tested, so a tilt of the spins away from that direction has no exchange field.", "The finest k-mesh has 11,664 points. The directions' energies are summed on it by tetrahedra, which have no smearing but converge more slowly with the k-mesh. The density, the spin and orbital moments and the elements' shares have a Gaussian smearing of 0.1 eV. The PAW data and the cutoff, of 528 eV, are the defaults of the DFT code."]}, "run_times": {"this_property": ["r²SCAN single point (8 atoms, 432 k-points, spin-polarised): 27 s on 4 vCPUs (Intel Xeon).", "NumPy and SciPy, dipolar sum over the spin density: 5 s on 4 vCPUs (Intel Xeon).", "r²SCAN single point with force-theorem magnetic anisotropy, continued from the converged state, 2 runs (8 atoms, 432 k-points, spin-polarised): 3.6 min (3,456-point k-mesh for the non-self-consistent bands) and 6.8 min (11,664-point k-mesh for the non-self-consistent bands) on 4 vCPUs (Intel Xeon).", "Together these used 44 vCPU-minutes."]}}